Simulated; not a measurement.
{"formula": "K2Na(NH2)3", "space_group": "P4_2/m", "property": "large polarons", "method": {"name": "r²SCAN, by Fröhlich's model and Feynman's solution of it, from the band masses, the Born charges and the vibrations at Γ", "program": "dft", "known_error": "In our tests on six simple semiconductors and halides, the electrons' coupling lay within 20% of the value that follows from measurements in five (listed by Devreese, arXiv:cond-mat/0004497) and was half of it in CuCl (whose measured phonon we took from memory), and holes, edges of d or f bands and compounds of Pb, Bi or Po weren't tested."}, "notes": ["Masses are in electron masses, at the polar phonons' energy from each band edge, and α is the Fröhlich coupling. The model leaves out short-range forces, which can trap a carrier whatever its α.", "The remaining notes are on the crystal's structure and ground state.", "The gap in r²SCAN is typically 20 to 30% too narrow, by our tests."], "structure": {"cell": {"a": 6.995, "c": 12.298}, "sites": [["K", "2a", 0, 0, 0], ["K", "2f", 0.5, 0.5, 0.25], ["K", "4i", 0, 0.5, 0.152], ["Na", "4j", 0.3647, 0.3287, 0], ["N", "4j", 0.2749, 0.6599, 0], ["N", "8k", 0.1894, 0.7324, 0.3356], ["H", "8k", 0.0611, 0.668, 0.3521], ["H", "8k", 0.1512, 0.8344, 0.2802], ["H", "8k", 0.2501, 0.2927, 0.4351]], "relaxed_in": "r²SCAN", "starting_structure": "a measured one from the Crystallography Open Database"}, "values": {"electron_frohlich_coupling": 4.04, "electron_polaron_binding_meV": 154, "electron_polaron_mass_m_e": 1.3, "hole_frohlich_coupling": 19.1, "hole_polaron_binding_meV": null, "hole_polaron_mass_m_e": null, "mean_longitudinal_polar_phonon_meV": 36}, "ground_state": {"method": "r²SCAN", "program": "dft", "energy_above_hull_meV_per_atom": 0, "magnetic_order": "none"}, "notes_on_the_results": {"notes": ["ε∞ is 2.46 and ε₀ is 8.66, and 1/ε∞ − 1/ε₀, as a mean over directions, is 0.290. The longitudinal polar modes that screen most lie between 22 and 61 meV.", "Electrons, at Γ: the conductivity mass is 0.49, and α uses ⟨√m⟩² = 0.48. Summed over the polar modes, α is 4.04, and with a mean phonon of 36 meV the length √(ħ/2mω) is 14.8 Å. The polaron is bound by 154 meV, and its mass is 1.3.", "Holes, at M: the conductivity mass is 11, and α uses ⟨√m⟩² = 11. Summed over the polar modes, α is 19.14, and with a mean phonon of 37 meV the length √(ħ/2mω) is 3.0 Å. The polaron is bound by 1520 meV, and its mass is 44000. With the band's anisotropy, the coupling adds to the polaron's mass, to first order, as α = 27.78 would in a round band. By direction and band, the masses run from about 2.9 to 35 or more, so one mass stands for them only roughly. The polaron's binding and mass count as no value, since so strongly coupled a carrier may well trap itself and hop, which a large polaron's model doesn't describe. Many carriers would lie further from the edge than the band was followed, so the conductivity mass and the polaron's mass are rough.", "Each band within 0.12 eV of an edge is calculated out to 0.4 Å⁻¹ from it, and interpolated smoothly between the calculated directions. The conductivity mass is from the carriers' mean squared speed in those bands, by Boltzmann's weights. Their kT is set to two fifths of the phonons' energy, so that a parabolic band's current would be carried at that energy.", "For the coupling and the range of masses, a band is taken as a parabola in each direction, which understates α and the polaron's mass where it flattens further out. Where it doesn't reach the phonons' energy, the parabola is fitted where it comes nearest to that, and is rough. In the coupling, a split-off band counts by its Boltzmann factor at 300 K, or is left out if it's over 0.04 eV away and flat in some direction. A polaron's mass is the conductivity mass times the factor that Feynman's whole solution gives for the ellipsoid that best fits its band."]}, "run_times": {"this_property": ["r²SCAN DFPT Γ-point phonons, permittivity and Born charges with their ground state (48 atoms, 36 k-points, further k-points of its own for the field's response): 2.0 min on 16 vCPUs (AMD EPYC).", "r²SCAN single point with band energies, 2 runs (48 atoms, 16 k-points, bands at 49 k-points): 12 to 15 s each on 16 vCPUs (AMD EPYC).", "Together these used 40 vCPU-minutes."]}}